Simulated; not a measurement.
{"series": "A molecule breaks one of a surface atom's bonds (the etchant: HCl; the proton's relay: none; the atom's end groups: (OH); the atom's bonds to the solid: 3; the kind of bond: an end group's)", "what_changes": "the surface and its site", "about": "These values are gathered from the members' own records, and the series may have further members that aren't given here. A pair of members is compared in the methods that have both. The methods disagree on it if two put it in opposite orders, each by more than any stated margin, and it's otherwise too close to tell if one is within that margin. Signs are counted likewise. A percentage is null where the mean size is within the margin. Agreement between methods doesn't show that they're right.", "quantities": [{"quantity": "the barrier from the lowest earlier minimum on the surface to the saddle, in eV", "methods_and_checks": ["Plane-wave PAW DFT on slabs in the DFT code, with no zero-point terms. A learned potential proposed the structures, r²SCAN+rVV10 converged them, and any other method is a single point on those. Where 17 saddles from the same search were set against experiments, mostly for small molecules on silicon and metals, r²SCAN+rVV10's energy from the gas was off by 0.38 eV on average (70% of their mean size), and too low in 16. Against seven measured activation energies of eliminations from silanes, halodisilanes and germanes in the gas, r²SCAN+rVV10 with zero-point terms was off by 0.18 eV on average (8%), and missed our mark on the changes between like reactions (0.28 eV off, or about 100% of their mean size). On those molecules ωB97M-V (7%) and CCSD(T) (5%) met our marks. The highest step of one atom's removal didn't predict the measured activation energies of eight whole etches of Si and SiO₂, and missed our mark. Three of those, all by halogens or their atoms, had a stage for which no path to a stable product was found, and the other five were off by 0.8 eV on average (about 80%). RPBE has no dispersion term, so can put a state that dispersion binds, as it does a large adsorbed molecule, far too high. The methods' agreement is therefore also counted without it. A value “on a cluster” is a hybrid's on the slab, corrected to the named method on a cluster that is cut from it, and so isn't independent of that hybrid's."], "members": [{"member": "Si(100)-(2×1), with one OH and one H on each dimer, and every OH on the same side of the row; site 1; (*Si)₂(*SiH)Si(OH); bond to OH", "r²SCAN+rVV10": 0.59, "CCSD(T) on a cluster": 0.65, "HSE06-D3(BJ)": 0.58, "rev-vdW-DF2": 0.53, "RPBE": 0.71, "ωB97M-V": 0.53}, {"member": "amorphous SiO₂ with 4.1 OH per nm²; site 1; (*O)₃Si(OH); bond to OH", "note": "Its own record lists a doubt.", "r²SCAN+rVV10": 1.08, "CCSD(T) on a cluster": 1.2, "HSE06-D3(BJ)": 1.08, "rev-vdW-DF2": 1.05, "RPBE": 1.17, "ωB97M-V": 1.08}, {"member": "amorphous SiO₂ with 4.1 OH per nm²; site 3; (*O)₃Si(OH); bond to OH", "note": "Its own record lists a doubt.", "r²SCAN+rVV10": 1.24, "CCSD(T) on a cluster": 1.35, "HSE06-D3(BJ)": 1.24, "rev-vdW-DF2": 1.21, "RPBE": 1.3, "ωB97M-V": 1.22}, {"member": "α-cristobalite SiO₂(101) with 4.9 single silanols per nm²; site 1; (*O)₃Si(OH); bond to OH", "r²SCAN+rVV10": 0.99, "CCSD(T) on a cluster": 1.0, "HSE06-D3(BJ)": 0.99, "rev-vdW-DF2": 1.07, "RPBE": 1.28, "ωB97M-V": 0.9}], "agreement": {"margin": 0.03, "all methods but CCSD(T) on a cluster and RPBE": {"on_each_member's_sign": {"agree": 4, "disagree": 0}, "on_each_pair's_order": {"agree": 5, "disagree": 0, "too_close_to_tell": 1}}, "all methods": {"on_each_member's_sign": {"agree": 4, "disagree": 0}, "on_each_pair's_order": {"agree": 4, "disagree": 1, "too_close_to_tell": 1}}, "HSE06-D3(BJ) against r²SCAN+rVV10": {"on_each_member's_sign": {"agree": 4, "disagree": 0}, "on_each_pair's_order": {"agree": 6, "disagree": 0}, "mean_difference": -0.0025, "mean_absolute_difference_as_percent_of_the_mean_size": 0.3, "mean_absolute_difference_in_changes_between_members_as_percent_of_their_mean_size": 1.5}, "rev-vdW-DF2 against r²SCAN+rVV10": {"on_each_member's_sign": {"agree": 4, "disagree": 0}, "on_each_pair's_order": {"agree": 5, "disagree": 0, "too_close_to_tell": 1}, "mean_difference": -0.01, "mean_absolute_difference_as_percent_of_the_mean_size": 5.1, "mean_absolute_difference_in_changes_between_members_as_percent_of_their_mean_size": 20.6}, "ωB97M-V against r²SCAN+rVV10": {"on_each_member's_sign": {"agree": 4, "disagree": 0}, "on_each_pair's_order": {"agree": 6, "disagree": 0}, "mean_difference": -0.0425, "mean_absolute_difference_as_percent_of_the_mean_size": 4.4, "mean_absolute_difference_in_changes_between_members_as_percent_of_their_mean_size": 15.2}, "CCSD(T) on a cluster against r²SCAN+rVV10": {"on_each_member's_sign": {"agree": 4, "disagree": 0}, "on_each_pair's_order": {"agree": 6, "disagree": 0}, "mean_difference": 0.075, "mean_absolute_difference_as_percent_of_the_mean_size": 7.7, "mean_absolute_difference_in_changes_between_members_as_percent_of_their_mean_size": 18.6}, "RPBE against r²SCAN+rVV10": {"on_each_member's_sign": {"agree": 4, "disagree": 0}, "on_each_pair's_order": {"agree": 4, "disagree": 1, "too_close_to_tell": 1}, "mean_difference": 0.14, "mean_absolute_difference_as_percent_of_the_mean_size": 14.4, "mean_absolute_difference_in_changes_between_members_as_percent_of_their_mean_size": 35.3}}}, {"quantity": "the largest rise on the whole way from the reactants to the products, any desorption included, in eV", "methods_and_checks": ["Plane-wave PAW DFT on slabs in the DFT code, with no zero-point terms. A learned potential proposed the structures, r²SCAN+rVV10 converged them, and any other method is a single point on those. Where 17 saddles from the same search were set against experiments, mostly for small molecules on silicon and metals, r²SCAN+rVV10's energy from the gas was off by 0.38 eV on average (70% of their mean size), and too low in 16. Against seven measured activation energies of eliminations from silanes, halodisilanes and germanes in the gas, r²SCAN+rVV10 with zero-point terms was off by 0.18 eV on average (8%), and missed our mark on the changes between like reactions (0.28 eV off, or about 100% of their mean size). On those molecules ωB97M-V (7%) and CCSD(T) (5%) met our marks. The highest step of one atom's removal didn't predict the measured activation energies of eight whole etches of Si and SiO₂, and missed our mark. Three of those, all by halogens or their atoms, had a stage for which no path to a stable product was found, and the other five were off by 0.8 eV on average (about 80%). RPBE has no dispersion term, so can put a state that dispersion binds, as it does a large adsorbed molecule, far too high. The methods' agreement is therefore also counted without it. A value “on a cluster” is a hybrid's on the slab, corrected to the named method on a cluster that is cut from it, and so isn't independent of that hybrid's."], "members": [{"member": "Si(100)-(2×1), with one OH and one H on each dimer, and every OH on the same side of the row; site 1; (*Si)₂(*SiH)Si(OH); bond to OH", "r²SCAN+rVV10": 0.59, "CCSD(T) on a cluster": 0.65, "HSE06-D3(BJ)": 0.58, "rev-vdW-DF2": 0.53, "RPBE": 0.71, "ωB97M-V": 0.53}, {"member": "amorphous SiO₂ with 4.1 OH per nm²; site 1; (*O)₃Si(OH); bond to OH", "note": "Its own record lists a doubt.", "r²SCAN+rVV10": 1.08, "CCSD(T) on a cluster": 1.2, "HSE06-D3(BJ)": 1.08, "rev-vdW-DF2": 1.05, "RPBE": 1.17, "ωB97M-V": 1.08}, {"member": "amorphous SiO₂ with 4.1 OH per nm²; site 3; (*O)₃Si(OH); bond to OH", "note": "Its own record lists a doubt.", "r²SCAN+rVV10": 1.24, "CCSD(T) on a cluster": 1.35, "HSE06-D3(BJ)": 1.24, "rev-vdW-DF2": 1.21, "RPBE": 1.3, "ωB97M-V": 1.22}, {"member": "α-cristobalite SiO₂(101) with 4.9 single silanols per nm²; site 1; (*O)₃Si(OH); bond to OH", "r²SCAN+rVV10": 0.99, "CCSD(T) on a cluster": 1.0, "HSE06-D3(BJ)": 0.99, "rev-vdW-DF2": 1.07, "RPBE": 1.28, "ωB97M-V": 0.9}], "agreement": {"margin": 0.03, "all methods but CCSD(T) on a cluster and RPBE": {"on_each_member's_sign": {"agree": 4, "disagree": 0}, "on_each_pair's_order": {"agree": 5, "disagree": 0, "too_close_to_tell": 1}}, "all methods": {"on_each_member's_sign": {"agree": 4, "disagree": 0}, "on_each_pair's_order": {"agree": 4, "disagree": 1, "too_close_to_tell": 1}}, "HSE06-D3(BJ) against r²SCAN+rVV10": {"on_each_member's_sign": {"agree": 4, "disagree": 0}, "on_each_pair's_order": {"agree": 6, "disagree": 0}, "mean_difference": -0.0025, "mean_absolute_difference_as_percent_of_the_mean_size": 0.3, "mean_absolute_difference_in_changes_between_members_as_percent_of_their_mean_size": 1.5}, "rev-vdW-DF2 against r²SCAN+rVV10": {"on_each_member's_sign": {"agree": 4, "disagree": 0}, "on_each_pair's_order": {"agree": 5, "disagree": 0, "too_close_to_tell": 1}, "mean_difference": -0.01, "mean_absolute_difference_as_percent_of_the_mean_size": 5.1, "mean_absolute_difference_in_changes_between_members_as_percent_of_their_mean_size": 20.6}, "ωB97M-V against r²SCAN+rVV10": {"on_each_member's_sign": {"agree": 4, "disagree": 0}, "on_each_pair's_order": {"agree": 6, "disagree": 0}, "mean_difference": -0.0425, "mean_absolute_difference_as_percent_of_the_mean_size": 4.4, "mean_absolute_difference_in_changes_between_members_as_percent_of_their_mean_size": 15.2}, "CCSD(T) on a cluster against r²SCAN+rVV10": {"on_each_member's_sign": {"agree": 4, "disagree": 0}, "on_each_pair's_order": {"agree": 6, "disagree": 0}, "mean_difference": 0.075, "mean_absolute_difference_as_percent_of_the_mean_size": 7.7, "mean_absolute_difference_in_changes_between_members_as_percent_of_their_mean_size": 18.6}, "RPBE against r²SCAN+rVV10": {"on_each_member's_sign": {"agree": 4, "disagree": 0}, "on_each_pair's_order": {"agree": 4, "disagree": 1, "too_close_to_tell": 1}, "mean_difference": 0.14, "mean_absolute_difference_as_percent_of_the_mean_size": 14.4, "mean_absolute_difference_in_changes_between_members_as_percent_of_their_mean_size": 35.3}}}, {"quantity": "the saddle's energy from the gas, in eV", "methods_and_checks": ["Plane-wave PAW DFT on slabs in the DFT code, with no zero-point terms. A learned potential proposed the structures, r²SCAN+rVV10 converged them, and any other method is a single point on those. Where 17 saddles from the same search were set against experiments, mostly for small molecules on silicon and metals, r²SCAN+rVV10's energy from the gas was off by 0.38 eV on average (70% of their mean size), and too low in 16. Against seven measured activation energies of eliminations from silanes, halodisilanes and germanes in the gas, r²SCAN+rVV10 with zero-point terms was off by 0.18 eV on average (8%), and missed our mark on the changes between like reactions (0.28 eV off, or about 100% of their mean size). On those molecules ωB97M-V (7%) and CCSD(T) (5%) met our marks. The highest step of one atom's removal didn't predict the measured activation energies of eight whole etches of Si and SiO₂, and missed our mark. Three of those, all by halogens or their atoms, had a stage for which no path to a stable product was found, and the other five were off by 0.8 eV on average (about 80%). RPBE has no dispersion term, so can put a state that dispersion binds, as it does a large adsorbed molecule, far too high. The methods' agreement is therefore also counted without it. A value “on a cluster” is a hybrid's on the slab, corrected to the named method on a cluster that is cut from it, and so isn't independent of that hybrid's."], "members": [{"member": "Si(100)-(2×1), with one OH and one H on each dimer, and every OH on the same side of the row; site 1; (*Si)₂(*SiH)Si(OH); bond to OH", "r²SCAN+rVV10": 0.06, "CCSD(T) on a cluster": 0.23, "HSE06-D3(BJ)": 0.06, "rev-vdW-DF2": 0.02, "RPBE": 0.55, "ωB97M-V": 0.1}, {"member": "amorphous SiO₂ with 4.1 OH per nm²; site 1; (*O)₃Si(OH); bond to OH", "note": "Its own record lists a doubt.", "r²SCAN+rVV10": 0.56, "CCSD(T) on a cluster": 0.82, "HSE06-D3(BJ)": 0.59, "rev-vdW-DF2": 0.58, "RPBE": 1.0, "ωB97M-V": 0.67}, {"member": "amorphous SiO₂ with 4.1 OH per nm²; site 3; (*O)₃Si(OH); bond to OH", "note": "Its own record lists a doubt.", "r²SCAN+rVV10": 0.72, "CCSD(T) on a cluster": 0.95, "HSE06-D3(BJ)": 0.75, "rev-vdW-DF2": 0.74, "RPBE": 1.14, "ωB97M-V": 0.82}, {"member": "α-cristobalite SiO₂(101) with 4.9 single silanols per nm²; site 1; (*O)₃Si(OH); bond to OH", "r²SCAN+rVV10": 0.55, "CCSD(T) on a cluster": 0.69, "HSE06-D3(BJ)": 0.54, "rev-vdW-DF2": 0.67, "RPBE": 1.14, "ωB97M-V": 0.57}], "agreement": {"margin": 0.03, "all methods but CCSD(T) on a cluster and RPBE": {"on_each_member's_sign": {"agree": 3, "disagree": 0, "too_close_to_tell": 1}, "on_each_pair's_order": {"agree": 5, "disagree": 1}}, "all methods": {"on_each_member's_sign": {"agree": 3, "disagree": 0, "too_close_to_tell": 1}, "on_each_pair's_order": {"agree": 4, "disagree": 1, "too_close_to_tell": 1}}, "HSE06-D3(BJ) against r²SCAN+rVV10": {"on_each_member's_sign": {"agree": 4, "disagree": 0}, "on_each_pair's_order": {"agree": 5, "disagree": 0, "too_close_to_tell": 1}, "mean_difference": 0.0125, "mean_absolute_difference_as_percent_of_the_mean_size": 3.7, "mean_absolute_difference_in_changes_between_members_as_percent_of_their_mean_size": 7.5}, "rev-vdW-DF2 against r²SCAN+rVV10": {"on_each_member's_sign": {"agree": 3, "disagree": 0, "too_close_to_tell": 1}, "on_each_pair's_order": {"agree": 5, "disagree": 0, "too_close_to_tell": 1}, "mean_difference": 0.03, "mean_absolute_difference_as_percent_of_the_mean_size": 10.6, "mean_absolute_difference_in_changes_between_members_as_percent_of_their_mean_size": 24.1}, "ωB97M-V against r²SCAN+rVV10": {"on_each_member's_sign": {"agree": 4, "disagree": 0}, "on_each_pair's_order": {"agree": 5, "disagree": 0, "too_close_to_tell": 1}, "mean_difference": 0.0675, "mean_absolute_difference_as_percent_of_the_mean_size": 14.3, "mean_absolute_difference_in_changes_between_members_as_percent_of_their_mean_size": 16.6}, "CCSD(T) on a cluster against r²SCAN+rVV10": {"on_each_member's_sign": {"agree": 4, "disagree": 0}, "on_each_pair's_order": {"agree": 5, "disagree": 0, "too_close_to_tell": 1}, "mean_difference": 0.2, "mean_absolute_difference_as_percent_of_the_mean_size": 42.3, "mean_absolute_difference_in_changes_between_members_as_percent_of_their_mean_size": 21.1}, "RPBE against r²SCAN+rVV10": {"on_each_member's_sign": {"agree": 4, "disagree": 0}, "on_each_pair's_order": {"agree": 4, "disagree": 0, "too_close_to_tell": 2}, "mean_difference": 0.485, "mean_absolute_difference_as_percent_of_the_mean_size": 102.6, "mean_absolute_difference_in_changes_between_members_as_percent_of_their_mean_size": 28.1}}}, {"quantity": "the adsorption energy, in eV", "methods_and_checks": ["Plane-wave PAW DFT on slabs in the DFT code, with no zero-point terms. A learned potential proposed the structures, r²SCAN+rVV10 converged them, and any other method is a single point on those. Where 17 saddles from the same search were set against experiments, mostly for small molecules on silicon and metals, r²SCAN+rVV10's energy from the gas was off by 0.38 eV on average (70% of their mean size), and too low in 16. Against seven measured activation energies of eliminations from silanes, halodisilanes and germanes in the gas, r²SCAN+rVV10 with zero-point terms was off by 0.18 eV on average (8%), and missed our mark on the changes between like reactions (0.28 eV off, or about 100% of their mean size). On those molecules ωB97M-V (7%) and CCSD(T) (5%) met our marks. The highest step of one atom's removal didn't predict the measured activation energies of eight whole etches of Si and SiO₂, and missed our mark. Three of those, all by halogens or their atoms, had a stage for which no path to a stable product was found, and the other five were off by 0.8 eV on average (about 80%). RPBE has no dispersion term, so can put a state that dispersion binds, as it does a large adsorbed molecule, far too high. The methods' agreement is therefore also counted without it. A value “on a cluster” is a hybrid's on the slab, corrected to the named method on a cluster that is cut from it, and so isn't independent of that hybrid's."], "members": [{"member": "Si(100)-(2×1), with one OH and one H on each dimer, and every OH on the same side of the row; site 1; (*Si)₂(*SiH)Si(OH); bond to OH", "r²SCAN+rVV10": -0.52, "CCSD(T) on a cluster": -0.42, "HSE06-D3(BJ)": -0.52, "rev-vdW-DF2": -0.51, "RPBE": -0.15, "ωB97M-V": -0.44}, {"member": "amorphous SiO₂ with 4.1 OH per nm²; site 1; (*O)₃Si(OH); bond to OH", "note": "Its own record lists a doubt.", "r²SCAN+rVV10": -0.52, "CCSD(T) on a cluster": -0.39, "HSE06-D3(BJ)": -0.49, "rev-vdW-DF2": -0.47, "RPBE": -0.16, "ωB97M-V": -0.4}, {"member": "amorphous SiO₂ with 4.1 OH per nm²; site 3; (*O)₃Si(OH); bond to OH", "note": "Its own record lists a doubt.", "r²SCAN+rVV10": -0.52, "CCSD(T) on a cluster": -0.4, "HSE06-D3(BJ)": -0.49, "rev-vdW-DF2": -0.47, "RPBE": -0.17, "ωB97M-V": -0.41}, {"member": "α-cristobalite SiO₂(101) with 4.9 single silanols per nm²; site 1; (*O)₃Si(OH); bond to OH", "r²SCAN+rVV10": -0.44, "CCSD(T) on a cluster": -0.31, "HSE06-D3(BJ)": -0.45, "rev-vdW-DF2": -0.4, "RPBE": -0.14, "ωB97M-V": -0.33}], "agreement": {"margin": 0.03, "all methods but CCSD(T) on a cluster and RPBE": {"on_each_member's_sign": {"agree": 4, "disagree": 0}, "on_each_pair's_order": {"agree": 3, "disagree": 0, "too_close_to_tell": 3}}, "all methods": {"on_each_member's_sign": {"agree": 4, "disagree": 0}, "on_each_pair's_order": {"agree": 0, "disagree": 0, "too_close_to_tell": 6}}, "HSE06-D3(BJ) against r²SCAN+rVV10": {"on_each_member's_sign": {"agree": 4, "disagree": 0}, "on_each_pair's_order": {"agree": 3, "disagree": 0, "too_close_to_tell": 3}, "mean_difference": 0.0125, "mean_absolute_difference_as_percent_of_the_mean_size": 3.5, "mean_absolute_difference_in_changes_between_members_as_percent_of_their_mean_size": 62.5}, "rev-vdW-DF2 against r²SCAN+rVV10": {"on_each_member's_sign": {"agree": 4, "disagree": 0}, "on_each_pair's_order": {"agree": 3, "disagree": 0, "too_close_to_tell": 3}, "mean_difference": 0.0375, "mean_absolute_difference_as_percent_of_the_mean_size": 7.5, "mean_absolute_difference_in_changes_between_members_as_percent_of_their_mean_size": 54.2}, "ωB97M-V against r²SCAN+rVV10": {"on_each_member's_sign": {"agree": 4, "disagree": 0}, "on_each_pair's_order": {"agree": 3, "disagree": 0, "too_close_to_tell": 3}, "mean_difference": 0.105, "mean_absolute_difference_as_percent_of_the_mean_size": 21.0, "mean_absolute_difference_in_changes_between_members_as_percent_of_their_mean_size": 50.0}, "CCSD(T) on a cluster against r²SCAN+rVV10": {"on_each_member's_sign": {"agree": 4, "disagree": 0}, "on_each_pair's_order": {"agree": 3, "disagree": 0, "too_close_to_tell": 3}, "mean_difference": 0.12, "mean_absolute_difference_as_percent_of_the_mean_size": 24.0, "mean_absolute_difference_in_changes_between_members_as_percent_of_their_mean_size": 41.7}, "RPBE against r²SCAN+rVV10": {"on_each_member's_sign": {"agree": 4, "disagree": 0}, "on_each_pair's_order": {"agree": 0, "disagree": 0, "too_close_to_tell": 6}, "mean_difference": 0.345, "mean_absolute_difference_as_percent_of_the_mean_size": 69.0, "mean_absolute_difference_in_changes_between_members_as_percent_of_their_mean_size": 91.7}}}, {"quantity": "the reaction energy, in eV", "methods_and_checks": ["Plane-wave PAW DFT on slabs in the DFT code, with no zero-point terms. A learned potential proposed the structures, r²SCAN+rVV10 converged them, and any other method is a single point on those. Where 17 saddles from the same search were set against experiments, mostly for small molecules on silicon and metals, r²SCAN+rVV10's energy from the gas was off by 0.38 eV on average (70% of their mean size), and too low in 16. Against seven measured activation energies of eliminations from silanes, halodisilanes and germanes in the gas, r²SCAN+rVV10 with zero-point terms was off by 0.18 eV on average (8%), and missed our mark on the changes between like reactions (0.28 eV off, or about 100% of their mean size). On those molecules ωB97M-V (7%) and CCSD(T) (5%) met our marks. The highest step of one atom's removal didn't predict the measured activation energies of eight whole etches of Si and SiO₂, and missed our mark. Three of those, all by halogens or their atoms, had a stage for which no path to a stable product was found, and the other five were off by 0.8 eV on average (about 80%). RPBE has no dispersion term, so can put a state that dispersion binds, as it does a large adsorbed molecule, far too high. The methods' agreement is therefore also counted without it. A value “on a cluster” is a hybrid's on the slab, corrected to the named method on a cluster that is cut from it, and so isn't independent of that hybrid's."], "members": [{"member": "Si(100)-(2×1), with one OH and one H on each dimer, and every OH on the same side of the row; site 1; (*Si)₂(*SiH)Si(OH); bond to OH", "r²SCAN+rVV10": -0.19, "CCSD(T) on a cluster": -0.19, "HSE06-D3(BJ)": -0.29, "rev-vdW-DF2": -0.21, "RPBE": -0.2, "ωB97M-V": -0.21}, {"member": "amorphous SiO₂ with 4.1 OH per nm²; site 1; (*O)₃Si(OH); bond to OH", "note": "Its own record lists a doubt. It's to the lowest product found. The path's own is +0.50 eV in r²SCAN+rVV10. r²SCAN+rVV10 chose that product, and in RPBE the record's other one is lower.", "r²SCAN+rVV10": 0.44, "CCSD(T) on a cluster": 0.44, "HSE06-D3(BJ)": 0.43, "rev-vdW-DF2": 0.47, "RPBE": 0.54, "ωB97M-V": 0.41}, {"member": "amorphous SiO₂ with 4.1 OH per nm²; site 3; (*O)₃Si(OH); bond to OH", "note": "Its own record lists a doubt. It's to the lowest product found. The path's own is +0.25 eV in r²SCAN+rVV10.", "r²SCAN+rVV10": 0.19, "CCSD(T) on a cluster": 0.24, "HSE06-D3(BJ)": 0.1, "rev-vdW-DF2": 0.17, "RPBE": 0.12, "ωB97M-V": 0.2}, {"member": "α-cristobalite SiO₂(101) with 4.9 single silanols per nm²; site 1; (*O)₃Si(OH); bond to OH", "note": "It's to the lowest product found. The path's own is +0.30 eV in r²SCAN+rVV10.", "r²SCAN+rVV10": 0.2, "CCSD(T) on a cluster": 0.23, "HSE06-D3(BJ)": 0.1, "rev-vdW-DF2": 0.19, "RPBE": 0.13, "ωB97M-V": 0.19}], "agreement": {"margin": 0.03, "all methods but CCSD(T) on a cluster and RPBE": {"on_each_member's_sign": {"agree": 4, "disagree": 0}, "on_each_pair's_order": {"agree": 5, "disagree": 0, "too_close_to_tell": 1}}, "all methods": {"on_each_member's_sign": {"agree": 4, "disagree": 0}, "on_each_pair's_order": {"agree": 5, "disagree": 0, "too_close_to_tell": 1}}, "HSE06-D3(BJ) against r²SCAN+rVV10": {"on_each_member's_sign": {"agree": 4, "disagree": 0}, "on_each_pair's_order": {"agree": 5, "disagree": 0, "too_close_to_tell": 1}, "mean_difference": -0.075, "mean_absolute_difference_as_percent_of_the_mean_size": 29.4, "mean_absolute_difference_in_changes_between_members_as_percent_of_their_mean_size": 14.7}, "rev-vdW-DF2 against r²SCAN+rVV10": {"on_each_member's_sign": {"agree": 4, "disagree": 0}, "on_each_pair's_order": {"agree": 5, "disagree": 0, "too_close_to_tell": 1}, "mean_difference": -0.005, "mean_absolute_difference_as_percent_of_the_mean_size": 7.8, "mean_absolute_difference_in_changes_between_members_as_percent_of_their_mean_size": 8.4}, "ωB97M-V against r²SCAN+rVV10": {"on_each_member's_sign": {"agree": 4, "disagree": 0}, "on_each_pair's_order": {"agree": 5, "disagree": 0, "too_close_to_tell": 1}, "mean_difference": -0.0125, "mean_absolute_difference_as_percent_of_the_mean_size": 6.9, "mean_absolute_difference_in_changes_between_members_as_percent_of_their_mean_size": 6.8}, "CCSD(T) on a cluster against r²SCAN+rVV10": {"on_each_member's_sign": {"agree": 4, "disagree": 0}, "on_each_pair's_order": {"agree": 5, "disagree": 0, "too_close_to_tell": 1}, "mean_difference": 0.02, "mean_absolute_difference_as_percent_of_the_mean_size": 7.8, "mean_absolute_difference_in_changes_between_members_as_percent_of_their_mean_size": 9.5}, "RPBE against r²SCAN+rVV10": {"on_each_member's_sign": {"agree": 4, "disagree": 0}, "on_each_pair's_order": {"agree": 5, "disagree": 0, "too_close_to_tell": 1}, "mean_difference": -0.0125, "mean_absolute_difference_as_percent_of_the_mean_size": 24.5, "mean_absolute_difference_in_changes_between_members_as_percent_of_their_mean_size": 30.0}}}]}